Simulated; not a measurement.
{"formula": "Ca4LaY3Se8", "space_group": "R-3m", "property": "optical response and colour of a metal", "method": {"name": "r²SCAN+rVV10", "program": "dft", "known_error": "In our tests on 21 metals, its reflectance near 633 nm missed the measured one by 4 percentage points in the median, but by 19 to 28 in copper, TiN and AuAl₂, and in an earlier test by 38 in VN."}, "notes": ["The spectrum is that of independent particles, without local fields or spin–orbit coupling. The free electrons' damping isn't calculated, but taken as 0.1 eV. The transitions between bands are smeared by 0.1 eV, and their lifetimes, which would smooth peaks and dips, are left out.", "A reflectance is a flat surface's at normal incidence, and the colour is that of its mirror reflection in daylight. They and ε are means over polarisations. The film is free-standing and has that mean ε, and the sunlight is AM1.5G. The sphere is far smaller than the wavelength, and a value for a range is a mean over photon energy. The dip is the lowest clear local minimum from 390 to 750 nm, and its place is only rough.", "r²SCAN+rVV10 misplaces the f levels of La, so the transitions from or to them are unreliable.", "The lowest plasmon is taken as the first energy at which ε₁ rises through zero with an ε₂ under 2, or under 5 if that zero is sharp. The strongest peak of energy loss can lie far higher."], "values": {"unscreened_plasma_energy_of_free_electrons_eV": 4.17, "least_unscreened_plasma_energy_over_polarisations_eV": 3.43, "polarisation_of_plasmon_and_onset": "across c", "lowest_plasmon_eV": 1.95, "interband_onset_eV": null, "width_of_clear_window_above_plasmon_eV": 0.0, "reflectance_percent": {"450 nm": 10, "550 nm": 7, "633 nm": 16, "650 nm": 20}, "permittivity_at_633_nm": {"ε1": 0.59, "ε2": 1.9}, "dip_in_reflectance": {"wavelength_nm": 550, "reflectance_percent": 7}, "interband_ε2": {"0.5 eV": 0.85, "0.75 eV": 1.0, "1 eV": 7.7, "1.25 eV": 2.8, "1.5 eV": 1.4, "2 eV": 1.6, "3 eV": 0.87, "5 eV": 5.7}, "colour_CIELAB": {"L*": 35, "a*": 17, "b*": -4, "C*": 18}, "sunlight_absorbed_by_an_opaque_piece_percent": 56, "daylight_through_a_10_nm_film_percent": 85, "width_of_hyperbolic_range_eV": 0.0, "absorption_of_a_small_sphere_in_water_um2_per_um3": {"400 to 700 nm": 11, "700 to 1350 nm": 32}, "mean_interband_ε2_from_800_to_2500_nm": 3.0}, "structure": {"cell": {"a": 8.239, "c": 20.473}, "sites": [["Ca", "3a", 0, 0, 0], ["Ca", "9e", 0.5, 0, 0], ["La", "3b", 0, 0, 0.5], ["Y", "9d", 0.5, 0, 0.5], ["Se", "6c", 0, 0, 0.2486], ["Se", "18h", 0.1622, 0.8378, 0.0826]], "relaxed_in": "r²SCAN+rVV10", "starting_structure": "a calculated one from the Alexandria database"}, "ground_state": {"method": "r²SCAN+rVV10", "program": "dft", "energy_above_hull_meV_per_atom": 34, "magnetic_order": "none"}, "notes_on_the_results": {"notes": ["The free electrons' plasma energy is 4.17 eV (4.5 across c and 3.4 along c). The plasmon is given for light polarised across c, where the crystal conducts best. With the transitions between bands, the lowest plasmon lies at 1.95 eV, where that polarisation's ε₁ rises through zero and ε₂, with the free electrons' part, is 1.3. By axis, the lowest plasmons are: 1.95 eV across c and 1.70 eV (a zero at 0.81 eV is too damped) along c.", "Up to 8 eV, the mean ε₂ of the transitions between bands has local peaks of 7.7 at 1.0 eV and 8.6 at 6.9 eV. For light polarised across c, the ε₂ of the transitions between bands is already over 1 at 0.3 eV, the lowest energy that is looked at, so no onset is given. But it falls under 1 higher up. Counting only energies below 5 eV, it stays there longest from 2.05 eV, and that stretch ends at 3.47 eV. It is over 1 at the plasmon, so no clear window, in which it would stay under 1, opens there.", "Between 0.5 and 5 eV, a small sphere of it in water absorbs with its most prominent peak at 1.52 eV, where its cross-section for each volume is 95 μm² per μm³ and ε is −3.5 + 1.4i for the polarisation that absorbs most. The sphere's plasmon needs ε₁ near −3.5 and a small ε₂.", "From 7.06 eV to 7.36 eV, ε₁ is negative for one polarisation and positive for another, and that is the widest of several such stretches. But to count as hyperbolic it has to be larger in size than ε₂ in both, and no such range is 0.05 eV wide. Within that stretch it comes nearest at 7.13 eV, where ε is −0.33 + 7.8i across c and 0.36 + 8.0i along c."]}, "run_times": {"this_property": ["r²SCAN+rVV10 single point with independent-particle optics (16 atoms, 196 k-points, 265 bands, k·p interpolation between the k-points): 57 s on 16 vCPUs (AMD EPYC)."]}}